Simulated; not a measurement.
{"formula": "Y4ZnTe", "space_group": "Pnma", "property": "magnetic ground state among collinear orders", "method": {"name": "r²SCAN", "program": "dft", "known_error": "On metals with no moment on V to Ni or in an f shell in our tests, it told rightly whether a magnet has a net moment or is an antiferromagnet in 4 of 7, gave moments to 7 of 18 that have no magnetic order, and made weak magnets' moments several times too large. Its competing phases and elements may have used any of our builds. Put on one zero, their energies agreed within 0.13 meV per atom in nine of ten, but about one magnetic run in fifty ended in another state."}, "notes": ["The moments are spins alone, and a site's is that within a sphere whose radius is about 0.4 of its atom's shortest bond.", "A label such as Y1 counts that element's sites, in the structure's order.", "The values with spin–orbit coupling rest on a further run, with no atom moved and the spins started along c. All the others leave it out."], "caution": "Some of these results are doubtful; see the notes after them.", "values": {"magnetic_order": "ferrimagnetic", "kind_of_order_is_decided_in_this_method": false, "net_moment_μB_per_formula_unit": 0.19, "magnetisation_T": 0.014, "site_moments_μB": {"Y1": 0.14, "Y3": -0.08, "Zn": 0.05}, "spin_polarisation_at_fermi_level_percent": -15, "with_spin_orbit": {"net_spin_moment_μB_per_formula_unit": 0.26}, "without_it_on_the_same_k_points": {"net_spin_moment_μB_per_formula_unit": 0.26}, "list_of_orders": [{"order": "weak moments", "energy_meV_per_magnetic_atom": 0}, {"order": "no moments", "energy_meV_per_magnetic_atom": 11.1}]}, "structure": {"cell": {"a": 8.378, "b": 4.03, "c": 19.49}, "sites": [["Y", "4c", 0.0293, 0.25, 0.2172], ["Y", "4c", 0.0055, 0.25, 0.9305], ["Y", "4c", 0.1336, 0.25, 0.4413], ["Y", "4c", 0.1499, 0.25, 0.6513], ["Zn", "4c", 0.2598, 0.25, 0.0472], ["Te", "4c", 0.2712, 0.25, 0.8125]], "relaxed_in": "r²SCAN", "starting_structure": "a calculated one from the Alexandria database"}, "ground_state": {"method": "r²SCAN", "program": "dft", "energy_above_hull_meV_per_atom": 44}, "notes_on_the_results": {"notes": ["By their coarse meshes of k-points, the list's energies can be several meV off.", "The polarisation is averaged over about 0.1 eV, and is negative since it favours the minority spin.", "The magnetic order is undecided, since a rougher run with opposed spins, which are slight within the atomic spheres, ended near or below parallel spins and wasn't followed up. The values are for the lowest of the other states. Spins are parallel out to 4.38 Å, and opposed in all of the Y1–Y3 pairs at 4.45 Å and in all at 4.53 Å. DFT often gives a metal weak moments that the real one lacks, so this one's may not be real.", "No state is clearly lower than this one, of those found from eight collinear starts. The list's distances and energies, per magnetic atom, are from rougher runs with fewer k-points, on the structure relaxed from parallel spins. With the two compared states relaxed and with the full k-points, the best other state whose large spins aren't parallel, which has no moments, lies 8.6 meV per magnetic atom higher. One rougher run, whose opposed spins are slight within the atomic spheres, ended 0.9 meV per magnetic atom above parallel spins, and isn't counted among the other states. So parallel spins may lead by less or not at all. The atoms that count as magnetic here are half of the Y.", "Its states at the Fermi level have no value with spin–orbit coupling, since the ground state and the further runs with it and without it don't all have the same net moment, which may or may not be the coupling's doing."]}}